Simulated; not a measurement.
{"formula": "Y2NS", "space_group": "R-3m", "property": "surface energy and work function", "of": {"face": "(1 0 -1 4)", "termination": "Y, with NS at 0.14 Å beneath it as cut"}, "method": {"name": "r²SCAN on a slab", "program": "dft", "known_error": "In our r²SCAN tests, work functions were 0.2 eV too low on average and up to 0.7 (37 faces of 16 crystals), and five elements' mean surface energies within 21% of measurement; compounds' are untested."}, "notes": ["The surface stress is rough: in our test on one face of a metal, it went from 0.8 to 1.9 N/m with the mesh and the thickness.", "The cut breaks 22.1 Y–Y (3.34 to 3.63 Å), 7.4 Y–N (2.47 Å) and 7.4 Y–S (2.77 Å) bonds per nm², for the two new faces together.", "The slab is bare and stoichiometric. A learned potential (PET-OMat) chose its cut and starting positions, from which r²SCAN relaxed it. A reconstruction may have been missed, and no other thickness was tried."], "values": {"surface_energy_J_per_m2": 0.89, "work_function_eV": 2.03, "tensile_surface_stress_averaged_over_directions_N_per_m": 2.3, "outer_atoms_move_out_from_slab_middle_A": {"Y": -0.16}}, "structure": {"cell": {"a": 3.626, "c": 18.68}, "sites": [["Y", "6c", 0, 0, 0.2636], ["N", "3a", 0, 0, 0], ["S", "3b", 0, 0, 0.5]], "relaxed_in": "r²SCAN", "starting_structure": "a calculated one from the Alexandria database", "slab": {"atoms": 24, "thickness_A": 15.6, "surface_cell": {"a": 3.63, "b": 7.5, "gamma": 90.0}}}, "ground_state": {"method": "r²SCAN", "program": "dft", "energy_above_hull_meV_per_atom": 9, "magnetic_order": "none"}, "run_times": {"this_property": ["The learned potential PET-OMat, first guess at the structure, which DFT may not use (4 atoms): 8 s on 4 vCPUs (AMD EPYC).", "The learned potential PET-OMat, screening and relaxations of candidate slabs, 3 runs (at most 112 atoms): from 24 s (1 face) to 1.9 min (13 faces) on 16 vCPUs (AMD EPYC), summing to 2.9 min.", "r²SCAN relaxation in a fixed cell, 5 runs (cell with vacuum): from 20 s (16 atoms, 60 k-points, 7 steps) to 2.8 min (40 atoms, 30 k-points, 6 steps) on 16 vCPUs (Intel Xeon), summing to 6.1 min.", "r²SCAN single point, 7 runs: from 22 s (16 atoms, 135 k-points, cell with vacuum) to 3.1 min (40 atoms, 72 k-points, cell with vacuum) on 16 vCPUs (Intel Xeon), summing to 8.3 min.", "r²SCAN single point, 2 runs (4 atoms): 65 s (2,835 k-points) and 67 s (3,000 k-points) on 4 vCPUs (Intel Xeon).", "Together these used 4.8 vCPU-hours.", "These runs were for 5 cuts of its faces together."]}}